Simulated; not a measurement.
{"formula": "K6Na3GaSb4", "space_group": "P6_3/mmc", "property": "band gap", "method": {"name": "HSE06, without phonons or spin–orbit coupling, but for the values that name the coupling", "program": "dft", "known_error": "In our tests on 150 semiconductors to which it gave 1 to 4 eV, HSE06 missed the measured gap by 0.3 eV on average, and was up to about 1 eV too narrow in ionic ones."}, "notes": ["The change that spin–orbit coupling makes to the gap is from HSE06 made self-consistent with it.", "In our tests on 16 gaps under 4 eV, HSE06 with the coupling was 0.2 eV narrower than measured on average, and it can be 1 eV narrower in an ionic crystal."], "structure": {"cell": {"a": 10.103, "c": 10.422}, "sites": [["K", "12k", 0.208, 0.416, 0.5384], ["Na", "6h", 0.1153, 0.2306, 0.25], ["Ga", "2c", "1/3", "2/3", 0.25], ["Sb", "2a", 0, 0, 0], ["Sb", "6h", 0.482, 0.964, 0.25]], "relaxed_in": "r²SCAN+rVV10", "starting_structure": "a calculated one from the Materials Project"}, "values": {"band_gap_eV": 1.38, "gap_type": "indirect", "valence_top_at": "K", "conduction_bottom_at": "Γ", "least_direct_gap_eV": 1.44, "least_direct_gap_at": "Γ", "band_gap_with_spin_orbit_eV": 1.32, "gap_type_with_spin_orbit": "direct, or nearly so", "least_direct_gap_with_spin_orbit_eV": 1.32}, "ground_state": {"method": "r²SCAN+rVV10", "program": "dft", "energy_above_hull_meV_per_atom": 0, "band_gap_eV": 1.12, "band_gap_with_spin_orbit_eV": 1.05, "magnetic_order": "none"}, "run_times": {"this_property": ["HSE06 single point with band energies, 2 runs (28 atoms, 2×2×2 k-mesh): 19 s (bands at 1 k-point) and 29 s (bands at 2 k-points) on 32 vCPUs (AMD EPYC).", "HSE06+SOC single point with band energies (28 atoms, 2×2×2 k-mesh, bands at 1 k-point): 2.0 min on 32 vCPUs (AMD EPYC).", "Together these used 89 vCPU-minutes."]}}